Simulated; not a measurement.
{"series": "Responses to fields and strains: Al0.75Sc0.25N with 8 X on cation sites, in a cell of 48 formula units, as a film at -3% strain", "what_changes": "the element X", "about": "These values are gathered from the members' own records, and the series may have further members that aren't given here. A pair of members is compared in the methods that have both. The methods disagree on it if two put it in opposite orders, each by more than any stated margin, and it's otherwise too close to tell if one is within that margin. Signs are counted likewise. A percentage is null where the mean size is within the margin. Agreement between methods doesn't show that they're right.", "quantities": [{"quantity": "the wurtzite phase's static permittivity along c", "methods_and_checks": ["DFT, for one domain at 0 K, from structures that the learned potential PET-MAD proposed. Each functional has its own relaxations. Against measurements, the static permittivity of stress-free cells in r²SCAN+rVV10 had errors of −35 to +15% (9 values) in AlN and its alloys."], "members": [{"member": "Y", "r²SCAN+rVV10": 12.67, "r²SCAN": 12.69, "PBEsol": 13.45, "LDA": 13.26}, {"member": "La", "r²SCAN+rVV10": 15.19, "r²SCAN": 15.35, "PBEsol": 16.08, "LDA": 15.82}, {"member": "Ga", "r²SCAN+rVV10": 10.7, "r²SCAN": 10.75, "PBEsol": 11.32, "LDA": 11.07}], "agreement": {"margin": 0.05, "all methods": {"on_each_member's_sign": {"agree": 3, "disagree": 0}, "on_each_pair's_order": {"agree": 3, "disagree": 0}}, "r²SCAN against r²SCAN+rVV10": {"on_each_member's_sign": {"agree": 3, "disagree": 0}, "on_each_pair's_order": {"agree": 3, "disagree": 0}, "mean_difference": 0.0767, "mean_absolute_difference_as_percent_of_the_mean_size": 0.6, "mean_absolute_difference_in_changes_between_members_as_percent_of_their_mean_size": 3.1}, "PBEsol against r²SCAN+rVV10": {"on_each_member's_sign": {"agree": 3, "disagree": 0}, "on_each_pair's_order": {"agree": 3, "disagree": 0}, "mean_difference": 0.763, "mean_absolute_difference_as_percent_of_the_mean_size": 5.9, "mean_absolute_difference_in_changes_between_members_as_percent_of_their_mean_size": 6.0}, "LDA against r²SCAN+rVV10": {"on_each_member's_sign": {"agree": 3, "disagree": 0}, "on_each_pair's_order": {"agree": 3, "disagree": 0}, "mean_difference": 0.53, "mean_absolute_difference_as_percent_of_the_mean_size": 4.1, "mean_absolute_difference_in_changes_between_members_as_percent_of_their_mean_size": 5.8}}}, {"quantity": "the wurtzite phase's e33, in C/m²", "methods_and_checks": ["DFT, for one domain at 0 K, from structures that the learned potential PET-MAD proposed. Each functional has its own relaxations. Against measurements, the constants e of stress-free cells in r²SCAN+rVV10 had errors of −13 to +24% (14 values) in AlN and its alloys."], "members": [{"member": "Y", "r²SCAN+rVV10": 1.73, "r²SCAN": 1.64, "PBEsol": 1.82, "LDA": 1.95}, {"member": "La", "r²SCAN+rVV10": 1.16, "r²SCAN": 1.14, "PBEsol": 1.25, "LDA": 1.29}, {"member": "Ga", "r²SCAN+rVV10": 1.2, "r²SCAN": 1.14, "PBEsol": 1.22, "LDA": 1.3}], "agreement": {"margin": 0.015, "all methods": {"on_each_member's_sign": {"agree": 3, "disagree": 0}, "on_each_pair's_order": {"agree": 2, "disagree": 1}}, "r²SCAN against r²SCAN+rVV10": {"on_each_member's_sign": {"agree": 3, "disagree": 0}, "on_each_pair's_order": {"agree": 2, "disagree": 0, "too_close_to_tell": 1}, "mean_difference": -0.0567, "mean_absolute_difference_as_percent_of_the_mean_size": 4.2, "mean_absolute_difference_in_changes_between_members_as_percent_of_their_mean_size": 12.3}, "PBEsol against r²SCAN+rVV10": {"on_each_member's_sign": {"agree": 3, "disagree": 0}, "on_each_pair's_order": {"agree": 2, "disagree": 1}, "mean_difference": 0.0667, "mean_absolute_difference_as_percent_of_the_mean_size": 4.9, "mean_absolute_difference_in_changes_between_members_as_percent_of_their_mean_size": 12.3}, "LDA against r²SCAN+rVV10": {"on_each_member's_sign": {"agree": 3, "disagree": 0}, "on_each_pair's_order": {"agree": 2, "disagree": 0, "too_close_to_tell": 1}, "mean_difference": 0.15, "mean_absolute_difference_as_percent_of_the_mean_size": 11.0, "mean_absolute_difference_in_changes_between_members_as_percent_of_their_mean_size": 21.1}}}, {"quantity": "the wurtzite phase's d33 with its plane clamped, in pm/V", "methods_and_checks": ["DFT, for one domain at 0 K, from structures that the learned potential PET-MAD proposed. Each functional has its own relaxations. Against measurements, the constants d of stress-free cells in r²SCAN+rVV10 had errors of −22 to +28% (9 values) in AlN and its alloys."], "members": [{"member": "Y", "r²SCAN+rVV10": 7.04, "r²SCAN": 6.63, "PBEsol": 8.07, "LDA": 8.4}, {"member": "La", "r²SCAN+rVV10": 4.39, "r²SCAN": 4.37, "PBEsol": 5.04, "LDA": 4.95}, {"member": "Ga", "r²SCAN+rVV10": 3.55, "r²SCAN": 3.37, "PBEsol": 3.84, "LDA": 3.94}], "agreement": {"margin": 0.05, "all methods": {"on_each_member's_sign": {"agree": 3, "disagree": 0}, "on_each_pair's_order": {"agree": 3, "disagree": 0}}, "r²SCAN against r²SCAN+rVV10": {"on_each_member's_sign": {"agree": 3, "disagree": 0}, "on_each_pair's_order": {"agree": 3, "disagree": 0}, "mean_difference": -0.203, "mean_absolute_difference_as_percent_of_the_mean_size": 4.1, "mean_absolute_difference_in_changes_between_members_as_percent_of_their_mean_size": 11.2}, "PBEsol against r²SCAN+rVV10": {"on_each_member's_sign": {"agree": 3, "disagree": 0}, "on_each_pair's_order": {"agree": 3, "disagree": 0}, "mean_difference": 0.657, "mean_absolute_difference_as_percent_of_the_mean_size": 13.2, "mean_absolute_difference_in_changes_between_members_as_percent_of_their_mean_size": 21.2}, "LDA against r²SCAN+rVV10": {"on_each_member's_sign": {"agree": 3, "disagree": 0}, "on_each_pair's_order": {"agree": 3, "disagree": 0}, "mean_difference": 0.77, "mean_absolute_difference_as_percent_of_the_mean_size": 15.4, "mean_absolute_difference_in_changes_between_members_as_percent_of_their_mean_size": 27.8}}}, {"quantity": "the wurtzite phase's thickness coupling kt², in %", "methods_and_checks": ["DFT, for one domain at 0 K, from structures that the learned potential PET-MAD proposed. Each functional has its own relaxations. Against measurements, the coupling of stress-free cells in r²SCAN+rVV10 had errors of −4 to +94% (7 values) in AlN and its alloys."], "members": [{"member": "Y", "r²SCAN+rVV10": 9.8, "r²SCAN": 8.8, "PBEsol": 11.0, "LDA": 12.3}, {"member": "La", "r²SCAN+rVV10": 3.7, "r²SCAN": 3.5, "PBEsol": 4.2, "LDA": 4.4}, {"member": "Ga", "r²SCAN+rVV10": 4.3, "r²SCAN": 3.9, "PBEsol": 4.5, "LDA": 5.0}], "agreement": {"margin": 0.15, "all methods": {"on_each_member's_sign": {"agree": 3, "disagree": 0}, "on_each_pair's_order": {"agree": 3, "disagree": 0}}, "r²SCAN against r²SCAN+rVV10": {"on_each_member's_sign": {"agree": 3, "disagree": 0}, "on_each_pair's_order": {"agree": 3, "disagree": 0}, "mean_difference": -0.533, "mean_absolute_difference_as_percent_of_the_mean_size": 9.0, "mean_absolute_difference_in_changes_between_members_as_percent_of_their_mean_size": 13.1}, "PBEsol against r²SCAN+rVV10": {"on_each_member's_sign": {"agree": 3, "disagree": 0}, "on_each_pair's_order": {"agree": 3, "disagree": 0}, "mean_difference": 0.633, "mean_absolute_difference_as_percent_of_the_mean_size": 10.7, "mean_absolute_difference_in_changes_between_members_as_percent_of_their_mean_size": 16.4}, "LDA against r²SCAN+rVV10": {"on_each_member's_sign": {"agree": 3, "disagree": 0}, "on_each_pair's_order": {"agree": 3, "disagree": 0}, "mean_difference": 1.3, "mean_absolute_difference_as_percent_of_the_mean_size": 21.9, "mean_absolute_difference_in_changes_between_members_as_percent_of_their_mean_size": 29.5}}}, {"quantity": "the wurtzite phase's C33, in GPa", "methods_and_checks": ["DFT, for one domain at 0 K, from structures that the learned potential PET-MAD proposed. Each functional has its own relaxations. Against measurements, the stiffness of stress-free cells in r²SCAN+rVV10 had errors of −16 to +14% (19 values) in AlN and its alloys."], "members": [{"member": "Y", "r²SCAN+rVV10": 246.0, "r²SCAN": 248.0, "PBEsol": 226.0, "LDA": 232.0}, {"member": "La", "r²SCAN+rVV10": 265.0, "r²SCAN": 261.0, "PBEsol": 249.0, "LDA": 261.0}, {"member": "Ga", "r²SCAN+rVV10": 338.0, "r²SCAN": 338.0, "PBEsol": 317.0, "LDA": 330.0}], "agreement": {"margin": 1.5, "all methods": {"on_each_member's_sign": {"agree": 3, "disagree": 0}, "on_each_pair's_order": {"agree": 3, "disagree": 0}}, "r²SCAN against r²SCAN+rVV10": {"on_each_member's_sign": {"agree": 3, "disagree": 0}, "on_each_pair's_order": {"agree": 3, "disagree": 0}, "mean_difference": -0.667, "mean_absolute_difference_as_percent_of_the_mean_size": 0.7, "mean_absolute_difference_in_changes_between_members_as_percent_of_their_mean_size": 6.5}, "PBEsol against r²SCAN+rVV10": {"on_each_member's_sign": {"agree": 3, "disagree": 0}, "on_each_pair's_order": {"agree": 3, "disagree": 0}, "mean_difference": -19.0, "mean_absolute_difference_as_percent_of_the_mean_size": 6.7, "mean_absolute_difference_in_changes_between_members_as_percent_of_their_mean_size": 5.4}, "LDA against r²SCAN+rVV10": {"on_each_member's_sign": {"agree": 3, "disagree": 0}, "on_each_pair's_order": {"agree": 3, "disagree": 0}, "mean_difference": -8.67, "mean_absolute_difference_as_percent_of_the_mean_size": 3.1, "mean_absolute_difference_in_changes_between_members_as_percent_of_their_mean_size": 10.9}}}]}